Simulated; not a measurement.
{"formula": "RuPdPt2", "space_group": "P4/mmm", "property": "Bader charges", "method": {"name": "r²SCAN, with Bader's analysis of the density", "program": "our DFT code", "known_error": "In our tests on over 100 crystals, our DFT code's and VASP's mean charges of an element differed by 0.01 e in the median, and by about 0.3 e at most, in perchlorates, where our DFT code's match a calculation with all the electrons."}, "notes": ["A Bader charge is not an oxidation state: in a salt it's usually smaller, and in an alloy it also counts how the atoms share the space.", "Our own script averages the atoms' charges, and gives any maximum of the density on a bond between two like atoms of a non-metal or metalloid to those atoms.", "Electrons between the atoms, as in an electride, count as an atom's unless the density has a maximum there.", "The values leave out spin–orbit coupling."], "structure": {"cell": {"a": 2.744, "c": 7.816}, "sites": [["Ru", "1a", 0, 0, 0], ["Pd", "1b", 0, 0, 0.5], ["Pt", "2h", 0.5, 0.5, 0.2383]], "relaxed_in": "r²SCAN", "starting_structure": "a calculated one from the Alexandria database"}, "values": {"mean_charges_e": {"Ru": 0.43, "Pd": 0.06, "Pt": -0.24}, "mean_basin_volumes_Å3": {"Ru": 12.8, "Pd": 14.3, "Pt": 15.9}}, "ground_state": {"method": "r²SCAN", "program": "our DFT code", "energy_above_hull_meV_per_atom": 8, "magnetic_order": "none"}, "run_times": {"this_property": ["Our DFT code, r²SCAN single point with Bader charges (4 atoms, 3,468 k-points): 24 s on 4 vCPUs (AMD EPYC)."]}}